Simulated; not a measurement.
{"formula": "La4SiO8", "space_group": "Pnma", "property": "lattice thermal conductivity", "of": {"temperature_K": 600}, "method": {"name": "the phonons' Boltzmann equation with three-phonon, four-phonon and isotope scattering, and wave-like tunnelling between branches, on forces from r²SCAN", "program": "The DFT code, phono3py 4.13 and FourPhonon 1.3, with our own scripts for the force constants", "known_error": "In our test of r²SCAN near 300 K on 7 crystals with such strongly damped phonons, it was typically a factor of 1.4 from the measured value, and mostly too low."}, "notes": ["The crystal is taken as perfectly ordered, and any mixing of its elements on one kind of site, as in a solid solution, would usually lower the conductivity, and greatly if their masses differ widely.", "The conductivity is a mean over directions, for the perfect lattice as it is at 0 K, whether or not that survives to this temperature.", "The force constants were fitted to the forces in 36 randomly displaced supercells, with Born charges found by perturbation theory with r²SCAN.", "The strongest bonds set the cubic forces' share, which says little of a loosely held atom.", "The carriers' medians are weighted by the heat that each mode carries, and that of the free path needn't be the product of the other two. These medians follow whichever modes still carry the heat, so more scattering can raise them.", "Branches are counted from the lowest at each wavevector.", "The phonons' mesh has 75 wavevectors, and a listed mode's share of the heat is that of all its equivalent wavevectors together. The modes nearest Γ also stand for the longer waves that the mesh misses, so their shares, and those of the lowest frequencies, depend on the mesh.", "Tunnelling between branches is in the conductivity, and is left out of the shares of the heat and of the medians.", "An element's sites are numbered in the order in which the structure lists them.", "Wavevectors q are in the reciprocal axes of the conventional cell.", "The remaining notes are on the crystal's structure and ground state.", "The gap in r²SCAN is typically 20 to 30% too narrow, by our tests."], "caution": "Some of these results are doubtful; see the notes after them.", "values": {"conductivity_W_per_m_K": 1.4, "conductivity_by_axis_W_per_m_K": {"a": 1.1, "b": 1.5, "c": 1.7}, "isotopically_pure_conductivity_W_per_m_K": 1.4, "conductivity_in_100_nm_grains_W_per_m_K": 1.3, "conductivity_by_axis_within_one_100_nm_grain_W_per_m_K": {"a": 1.0, "b": 1.4, "c": 1.6}, "frequency_below_which_heat_is_carried_in_100_nm_grains_cm-1": {"50%": 66, "90%": 318}, "percent_of_heat_by_the_lowest_three_branches_in_100_nm_grains": 36, "lattice_thermal_diffusivity_mm2_per_s": 0.57, "isochoric_heat_capacity_MJ_per_m3_K": 2.5, "heat_carriers": {"median_free_path_nm": 5.8, "median_speed_km_per_s": 2.3, "median_lifetime_ps": 2.3, "percent_of_heat_capacity_that_carries_half_the_heat": 0.93}, "frequency_below_which_heat_is_carried_cm-1": {"50%": 61, "90%": 296}, "percent_of_heat_by_frequency_cm-1": {"0 to 50": 42, "50 to 100": 32, "100 to 150": 9, "150 to 200": 4, "200 to 250": 1, "250 to 300": 3, "300 to 350": 2, "350 to 400": 2, "400 to 450": 1, "over 450": 4}, "percent_of_heat_by_branch": {"1": 16, "2": 19, "3": 5, "4": 4, "5": 9, "6": 2, "7 to 156": 45}, "modes_that_carry_the_most_heat": [{"branch": 5, "at": "q = (0, 1/5, 0)", "equivalent_wavevectors": 2, "frequency_cm-1": 49, "speed_km_per_s": 5.3, "lifetime_ps": 5.4, "percent_of_heat": 4.6}, {"branch": 2, "at": "q = (0, 1/5, 0)", "equivalent_wavevectors": 2, "frequency_cm-1": 25, "speed_km_per_s": 2.8, "lifetime_ps": 16, "percent_of_heat": 3.7}, {"branch": 2, "at": "q = (1/3, 0, 0)", "equivalent_wavevectors": 2, "frequency_cm-1": 17, "speed_km_per_s": 2.8, "lifetime_ps": 20, "percent_of_heat": 2.8}, {"branch": 2, "at": "q = (1/3, 1/5, 0)", "equivalent_wavevectors": 4, "frequency_cm-1": 29, "speed_km_per_s": 2.5, "lifetime_ps": 8.5, "percent_of_heat": 2.8}, {"branch": 1, "at": "q = (1/3, 0, 0)", "equivalent_wavevectors": 2, "frequency_cm-1": 16, "speed_km_per_s": 2.6, "lifetime_ps": 21, "percent_of_heat": 2.8}, {"branch": 8, "at": "q = (0, 0, 1/5)", "equivalent_wavevectors": 2, "frequency_cm-1": 67, "speed_km_per_s": 4.9, "lifetime_ps": 2.6, "percent_of_heat": 2.8}, {"branch": 2, "at": "q = (1/3, 0, 1/5)", "equivalent_wavevectors": 4, "frequency_cm-1": 35, "speed_km_per_s": 2.5, "lifetime_ps": 6.1, "percent_of_heat": 2.6}, {"branch": 1, "at": "q = (0, 1/5, 0)", "equivalent_wavevectors": 2, "frequency_cm-1": 24, "speed_km_per_s": 2.6, "lifetime_ps": 11, "percent_of_heat": 2.4}], "heat_capacity_weighted_anharmonic_linewidth_percent_of_frequency": 5.0, "cubic_forces_at_classical_thermal_displacements_percent_of_harmonic": 21, "four_phonon_percent_of_heat_carrying_phonons_scattering": 13, "tunnelling_percent_of_conductivity": 42}, "structure": {"cell": {"a": 18.127, "b": 7.642, "c": 5.795}, "sites": [["La", "4c", 0.0095, 0.25, 0.0124], ["La", "4c", 0.2185, 0.25, 0.0275], ["La", "8d", 0.1053, 0.0085, 0.514], ["Si", "4c", 0.3082, 0.25, 0.4927], ["O", "4c", 0.1166, 0.25, 0.2592], ["O", "4c", 0.1246, 0.25, 0.7688], ["O", "4c", 0.3386, 0.25, 0.7605], ["O", "4c", 0.3764, 0.25, 0.3014], ["O", "8d", 0.0043, 0.5148, 0.26], ["O", "8d", 0.2409, 0.5747, 0.9328]], "relaxed_in": "r²SCAN", "starting_structure": "a guess, made by putting other elements into another crystal's structure, and relaxing or resizing it with learned potentials"}, "ground_state": {"method": "r²SCAN", "program": "dft", "energy_above_hull_meV_per_atom": 0, "magnetic_order": "none"}, "notes_on_the_results": {"notes": ["The conductivity would be 10% higher without four-phonon scattering, and unchanged in the relaxation-time approximation.", "Our own correction for the longest sound waves, which phono3py's mesh samples poorly, gives 10% of the conductivity.", "The grains' walls are taken to scatter every phonon. The conductivity in grains includes 0.60 W/(m K) of tunnelling, which was calculated again with the walls' scattering added to the modes' widths. The values by axis within one grain include tunnelling.", "Tunnelling isn't calculated again for the mean values without four-phonon scattering and with one isotope of each element, but is held at 0.60 W/(m K).", "By the fitted force constants, the lowest optical mode at Γ is 42 cm⁻¹, moving the atoms mostly along b, with 85% of its kinetic energy on La (49% on La3 and 25% on La1) and 14% on O; and the lowest mode of the waves that double the cell, at q = (1/2, 0, 0), is 24 cm⁻¹, moving the atoms mostly along c, with 80% of its kinetic energy on La (40% on La3 and 20% on La1) and 17% on O. Under 40 cm⁻¹ the fit can be off by tens of cm⁻¹, and can hide a weak instability. A mode can be low because its atoms are heavy, so these shares needn't show which atom is held most loosely.", "At 600 K its phonons are strongly damped. Heat then also shifts their frequencies, which is left out, and can change the value by a third or more.", "A separate calculation of its harmonic spectrum, by frozen waves, found no imaginary mode at its own wavevectors."]}, "run_times": {"this_property": ["Drawing of randomly displaced supercells: 5 s on 4 vCPUs (AMD EPYC).", "r²SCAN single point, 40 runs: from 26 s (156 atoms, 2 k-points) to 2.8 min (260 atoms, 3 k-points) on 16 vCPUs (AMD EPYC), summing to 53 min.", "r²SCAN DFPT permittivity and Born charges with their ground state (52 atoms, 12 k-points, further k-points of its own for the field's response): 57 s on 16 vCPUs (AMD EPYC).", "phono3py and FourPhonon, phonon Boltzmann transport with three-phonon scattering and randomly sampled four-phonon processes, after a fit of force constants to given forces (52 atoms, 75 three-phonon q-points): 9.3 min on 16 vCPUs (Intel Xeon).", "Together these used 17 vCPU-hours."]}}